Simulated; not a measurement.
{"property": "hyperfine couplings of a paramagnetic defect, as ESR and ENDOR would see them", "host": "SiGe, ordered as zinc blende (the real alloy is random)", "formula": "SiGe", "defect": "a vacancy of Si", "symbol": "v_Si", "charge": 1, "spin_S": "1/2", "method": "Every coupling is calculated by DFT, and not measured, in the plane-wave PAW program VASP 6.6.1 (a patched build), with the tensors as in Szász, Hornos, Marsman and Gali (Phys. Rev. B 88, 075202). Each is under its method's name: the screened hybrid HSE06; DD-PBE0, an unscreened hybrid with a share of 1/ε∞ = 0.081 of exact exchange (with ε∞ from HSE06 in our DFT code); the meta-GGA r²SCAN; or the GGA PBEsol. With less exact exchange a trapped carrier tends to spread further. The cell has 216 sites, on r²SCAN's lattice from our DFT code, with the Γ point alone, a cutoff of 280 eV and the PAW files Ge_GW and Si_GW. The starting structure and the spin came from an earlier search over sites, shapes and spins, in r²SCAN and HSE06 in our DFT code. HSE06 relaxed it at that spin, aiming at forces under 0.05 eV/Å. Each method was then made self-consistent at that one structure and spin, from HSE06's orbitals. To show the one k-point's error, which is probably smaller in the hybrids, PBEsol was also run on a 2×2×2 Monkhorst–Pack mesh. It leaves out the frozen core's polarisation at Ge and Si. No quadrupole coupling is given for Ge, as the field gradient there depends too much on the PAW file or on spin–orbit coupling. The calculation is scalar-relativistic, with no spin–orbit coupling, and so has no g shift and no orbital term. It has no vibrations either. Nuclear spins, moments and abundances are from EasySpin's table, after Stone (IAEA INDC(NDS)-0658 and 0650).", "lab_check": "For nuclei other than transition-metal guests' own, the method passed its check against 73 measured couplings of 45 centres: HSE06's median error in a coupling's size was 7%, with 65 within 30%. DD-PBE0's was 7%, r²SCAN's 10% and PBEsol's 19%. HSE06's median error in 16 measured quadrupole couplings' sizes was 8%, and 58 of 71 centres had the point group of their source's model. Signs weren't checked, and many of the measured values were read from abstracts or from others' tables. Another 8 measured centres have no finished calculation.", "known_error": "In tests in HSE06 on a few centres, the largest coupling of the atom with the most spin changed by up to 7% in a cell twice as large (5 centres, in SiC, AlN, Si₃N₄ and HfO₂), by up to 3% with a higher cutoff and finer grids (9 centres), and by under 1% when relaxed further (10). In the first two of those tests, weaker couplings changed by up to 11% and 6%. All of those were at the Γ point. For five more centres in smaller cells of InGaZnO₄, In₂O₃ and ZnO, three of them at a mean-value point, the higher cutoff and finer grids changed none by over 4%. In narrower gaps the spin reaches further, and the errors are larger: for Se⁺ in Si, in PBEsol, 512 sites on a mesh changed the nearest Si's coupling by about 20%, and a weaker one by over a factor of two. Each PAW file was tested on a few small radicals or free ions, against all-electron X2C in PySCF in the same functional, with the coupling's operator by our own code. Each isotope below has VASP's error in a for the worst test with s-like spin, and for the worst with pure p or d spin, whose a comes from polarisation alone, where there was such a test. Those errors are percentages of the all-electron HSE06 value, and a positive one lies on the side away from zero. With p or d spin, much of r²SCAN's and PBEsol's difference from HSE06 in a is this error in the core's treatment, so b and the atoms' spins compare the functionals more fairly. The field gradients weren't tested in that way. Quadrupole couplings of B, Zn, Ga, Ge and In may be somewhat off. Searching 61 defects again, with three times the random moves, found a lower state at 7 of their 183 stable charges (4%).", "definitions": "Couplings are for H = S·A·I, with the state's whole spin S, and include the sign of the isotope's magnetic moment. The isotropic part a is the contact term. The axial part b is half of the dipolar principal value of largest size, so an axial tensor has a + 2b along its axis and a − b across it. At g = 2, 28.0 MHz splits a line by 1 mT. Vzz is the electric field gradient's principal value of largest size, and η is |Vxx − Vyy|/|Vzz|. In the methods other than HSE06, b and Vzz are from the principal values whose axes lie nearest to HSE06's. An atom's spin is the net spin, in electrons, of all the space that is nearer to it than to any other atom, so a vacancy's is shared among its neighbours. The parts by angular momentum are those within its PAW sphere, which misses much of a diffuse orbital and can take in some of a neighbour's. Places are in Å from the defect's middle. They and the axes are in the Cartesian frame of the primitive cell below. A small v is a vacancy.", "notes": ["In PBEsol the largest coupling of the atom with the most spin differs between the one k-point and the mesh by 49% of the larger, so the other methods' values may be rough too."], "structure_in_HSE06": {"in_words": "A 4-fold site of Si is empty.", "atoms_as_element_x_y_z_spin": ["Ge 1.27 1.34 -1.33 0.05", "Ge -1.34 -1.28 -1.34 0.05", "Ge -1.34 1.34 1.28 0.05", "Ge 1.33 -1.33 1.33 0.43"]}, "spin_on_all_atoms_by_element": {"HSE06": {"Ge": 0.72, "Si": 0.28}, "DD-PBE0": {"Ge": 0.69, "Si": 0.32}, "r²SCAN": {"Ge": 0.71, "Si": 0.29}, "PBEsol": {"Ge": 0.64, "Si": 0.36}, "PBEsol on the mesh": {"Ge": 0.68, "Si": 0.32}}, "isotopes": {"⁷³Ge": {"I": "9/2", "γ/2π_MHz/T": -1.49, "Q_barn": -0.19, "natural_abundance_percent": 7.73, "tests_on_radicals": {"with s-like spin": {"all_electron_a_in_HSE06_MHz": -209, "VASP's_error_percent": {"HSE06": 1, "r²SCAN": -2, "PBEsol": 1}}, "with pure p spin": {"all_electron_a_in_HSE06_MHz": -60.2, "VASP's_error_percent": {"HSE06": -3, "r²SCAN": -14, "PBEsol": 0}}, "VASP's_error_in_b_in_HSE06_percent": 1}}, "²⁹Si": {"I": "1/2", "γ/2π_MHz/T": -8.465, "natural_abundance_percent": 4.6832, "tests_on_radicals": {"with s-like spin": {"all_electron_a_in_HSE06_MHz": -416, "VASP's_error_percent": {"HSE06": 1, "r²SCAN": -5, "PBEsol": 2}}, "with pure p spin": {"all_electron_a_in_HSE06_MHz": -145, "VASP's_error_percent": {"HSE06": 3, "r²SCAN": -15, "PBEsol": 8}}, "VASP's_error_in_b_in_HSE06_percent": -1}}}, "about_the_shells": "No symmetry was imposed on the runs. The approximate point group has those of the crystal's operations that keep the nearby atoms within 0.07 Å (0.2 Å in a flexible network, if its bonds match), and the main spins and their couplings within 15%, in HSE06 or on a mesh if one was run. Spins and tensors are averaged over it, since the supercell and its k-point often have less symmetry than the defect. Where they split like nuclei by more than that, the group found is too low. A shell is the nuclei of one element that lie about as far from the defect's middle and whose principal values match within about 5% of the largest, by symmetry or by chance. Its values are their mean, and its place, neighbours and axis are those of one of them. Only the defect's own atoms, those with the most spin and the most strongly coupled are given, and none that lies nearly as close to the defect's image in the next cell. The values are for one frozen structure, whose spin can be gathered on fewer atoms than ESR finds. A real centre that hops or tunnels between like distortions shows their average, and one on another of the host's sites may differ.", "approximate_point_group": "C3v", "shells": [{"nucleus": "⁷³Ge", "count": 1, "role": "the one with the most spin in HSE06", "caution": "Some of these results are doubtful; see the notes after them.", "place_Å": "1.33 -1.33 1.33", "neighbours": "3 Si at 2.41 Å", "spin_on_each_atom": {"HSE06": 0.429, "DD-PBE0": 0.365, "r²SCAN": 0.401, "PBEsol": 0.299, "PBEsol on the mesh": 0.161}, "spin_in_its_sphere_in_HSE06": {"s": 0.053, "p": 0.193, "d": -0.001}, "isotropic_a_MHz": {"HSE06": -182, "DD-PBE0": -161, "r²SCAN": -170, "PBEsol": -145, "PBEsol on the mesh": -73.6}, "axial_b_MHz": {"HSE06": -20.1, "DD-PBE0": -17.0, "r²SCAN": -19.2, "PBEsol": -13.6, "PBEsol on the mesh": -7.19}, "principal_values_in_HSE06_MHz": [-222, -162, -162], "axis_of_b_in_HSE06": "-0.58 0.58 -0.58", "notes_on_the_results": {"caution": ["Between the one k-point and the mesh, PBEsol differs by over a third in this shell's largest hyperfine coupling, so every method is rough there."]}}, {"nucleus": "⁷³Ge", "count": 3, "caution": "Some of these results are doubtful; see the notes after them.", "place_Å": "-1.34 1.34 1.28", "from_the_nearest_atom_with_the_most_spin_Å": 3.78, "neighbours": "3 Si at 2.40 to 2.42 Å", "spin_on_each_atom": {"HSE06": 0.045, "DD-PBE0": 0.043, "r²SCAN": 0.046, "PBEsol": 0.038, "PBEsol on the mesh": 0.12}, "spin_in_its_sphere_in_HSE06": {"s": 0.006, "p": 0.017, "d": 0.001}, "isotropic_a_MHz": {"HSE06": -21.7, "DD-PBE0": -19.6, "r²SCAN": -24.2, "PBEsol": -17.3, "PBEsol on the mesh": -56.8}, "axial_b_MHz": {"HSE06": -1.99, "DD-PBE0": -1.86, "r²SCAN": -2.09, "PBEsol": -1.62, "PBEsol on the mesh": -5.25}, "principal_values_in_HSE06_MHz": [-25.6, -19.9, -19.4], "axis_of_b_in_HSE06": "0.65 -0.65 -0.38", "notes_on_the_results": {"caution": ["Between the one k-point and the mesh, PBEsol differs by over a third in this shell's largest hyperfine coupling, so every method is rough there."]}}, {"nucleus": "²⁹Si", "count": 3, "place_Å": "2.76 -2.76 0.02", "from_the_nearest_atom_with_the_most_spin_Å": 2.41, "neighbours": "4 Ge at 2.40 to 2.41 Å", "spin_on_each_atom": {"HSE06": 0.043, "DD-PBE0": 0.043, "r²SCAN": 0.04, "PBEsol": 0.041, "PBEsol on the mesh": 0.021}, "spin_in_its_sphere_in_HSE06": {"s": 0.001, "p": 0.01, "d": 0.003}, "isotropic_a_MHz": {"HSE06": -9.16, "DD-PBE0": -9.93, "r²SCAN": -12.7, "PBEsol": -10.2, "PBEsol on the mesh": -11.4}, "axial_b_MHz": {"HSE06": -4.3, "DD-PBE0": -4.11, "r²SCAN": -4.11, "PBEsol": -3.69, "PBEsol on the mesh": -1.81}, "principal_values_in_HSE06_MHz": [-17.8, -5.91, -3.81], "axis_of_b_in_HSE06": "0.65 -0.65 -0.41"}, {"nucleus": "²⁹Si", "count": 3, "place_Å": "-2.76 2.76 -0.03", "from_the_nearest_atom_with_the_most_spin_Å": 5.95, "neighbours": "4 Ge at 2.40 to 2.43 Å", "spin_on_each_atom": {"HSE06": 0.022, "DD-PBE0": 0.022, "r²SCAN": 0.023, "PBEsol": 0.022, "PBEsol on the mesh": 0.019}, "spin_in_its_sphere_in_HSE06": {"s": 0.001, "p": 0.009}, "isotropic_a_MHz": {"HSE06": -10.7, "DD-PBE0": -9.19, "r²SCAN": -13.2, "PBEsol": -8.41, "PBEsol on the mesh": -11.9}, "axial_b_MHz": {"HSE06": -3.13, "DD-PBE0": -3.21, "r²SCAN": -3.21, "PBEsol": -3.17, "PBEsol on the mesh": -1.83}, "principal_values_in_HSE06_MHz": [-16.9, -7.72, -7.36], "axis_of_b_in_HSE06": "-0.60 0.60 -0.52"}, {"nucleus": "²⁹Si", "count": 3, "place_Å": "5.55 -5.55 0.00", "from_the_nearest_atom_with_the_most_spin_Å": 6.11, "neighbours": "4 Ge at 2.40 to 2.41 Å", "spin_on_each_atom": {"HSE06": 0.017, "DD-PBE0": 0.018, "r²SCAN": 0.018, "PBEsol": 0.017, "PBEsol on the mesh": 0.009}, "spin_in_its_sphere_in_HSE06": {"s": 0.001, "p": 0.006}, "isotropic_a_MHz": {"HSE06": -10.5, "DD-PBE0": -10.8, "r²SCAN": -12.9, "PBEsol": -11.9, "PBEsol on the mesh": -10.4}, "axial_b_MHz": {"HSE06": -2.24, "DD-PBE0": -2.24, "r²SCAN": -2.28, "PBEsol": -2.05, "PBEsol on the mesh": -0.86}, "principal_values_in_HSE06_MHz": [-15.0, -8.48, -8.03], "axis_of_b_in_HSE06": "0.63 -0.63 -0.46"}, {"nucleus": "⁷³Ge", "count": 3, "place_Å": "4.16 -4.16 1.40", "from_the_nearest_atom_with_the_most_spin_Å": 4.0, "neighbours": "4 Si at 2.40 to 2.41 Å", "spin_on_each_atom": {"HSE06": 0.035, "DD-PBE0": 0.034, "r²SCAN": 0.035, "PBEsol": 0.032, "PBEsol on the mesh": 0.015}, "spin_in_its_sphere_in_HSE06": {"s": 0.003, "p": 0.019, "d": 0.001}, "isotropic_a_MHz": {"HSE06": -9.43, "DD-PBE0": -8.57, "r²SCAN": -10.2, "PBEsol": -8.0, "PBEsol on the mesh": -6.39}, "axial_b_MHz": {"HSE06": -2.22, "DD-PBE0": -2.12, "r²SCAN": -2.24, "PBEsol": -1.9, "PBEsol on the mesh": -0.79}, "principal_values_in_HSE06_MHz": [-13.9, -7.37, -7.04], "axis_of_b_in_HSE06": "-0.59 0.59 -0.55"}, {"nucleus": "²⁹Si", "count": 3, "caution": "Some of these results are doubtful; see the notes after them.", "place_Å": "-5.54 5.54 -0.01", "from_the_nearest_atom_with_the_most_spin_Å": 9.82, "neighbours": "4 Ge at 2.40 to 2.41 Å", "spin_on_each_atom": {"HSE06": 0.006, "DD-PBE0": 0.006, "r²SCAN": 0.006, "PBEsol": 0.006, "PBEsol on the mesh": 0.007}, "spin_in_its_sphere_in_HSE06": {"p": 0.003}, "isotropic_a_MHz": {"HSE06": -1.93, "DD-PBE0": -1.7, "r²SCAN": -3.26, "PBEsol": -1.78, "PBEsol on the mesh": -9.54}, "axial_b_MHz": {"HSE06": -0.82, "DD-PBE0": -0.94, "r²SCAN": -0.92, "PBEsol": -0.94, "PBEsol on the mesh": -0.64}, "principal_values_in_HSE06_MHz": [-3.58, -1.13, -1.09], "axis_of_b_in_HSE06": "-0.69 0.69 -0.23", "notes_on_the_results": {"caution": ["Between the one k-point and the mesh, PBEsol differs by over a third in this shell's largest hyperfine coupling, so every method is rough there."]}}, {"nucleus": "²⁹Si", "count": 3, "place_Å": "2.77 -5.55 2.78", "from_the_nearest_atom_with_the_most_spin_Å": 4.68, "neighbours": "4 Ge at 2.40 Å", "spin_on_each_atom": {"HSE06": -0.001, "DD-PBE0": 0.0, "r²SCAN": -0.001, "PBEsol": 0.002, "PBEsol on the mesh": -0.001}, "spin_in_its_sphere_in_HSE06": {"p": -0.001}, "isotropic_a_MHz": {"HSE06": 2.95, "DD-PBE0": 2.33, "r²SCAN": 2.82, "PBEsol": 1.68, "PBEsol on the mesh": 0.99}, "axial_b_MHz": {"HSE06": -0.3, "DD-PBE0": -0.41, "r²SCAN": -0.41, "PBEsol": -0.51, "PBEsol on the mesh": 0.0}, "principal_values_in_HSE06_MHz": [3.41, 3.09, 2.34], "axis_of_b_in_HSE06": "-0.55 0.64 -0.55"}], "agreement_between_methods": {"about": "Each is against HSE06. The overlap is 1 − Σ|s − s′|/Σ(|s| + |s′|) over all atoms, and is 1 where their spins are the same. The counts and the mean are over the shells above that have a principal value of 5 MHz or more in HSE06, and the mean is of the changes' sizes, in the principal value whose axis lies nearest to that of HSE06's largest.", "DD-PBE0": {"overlap_of_the_atoms'_spins": 0.93, "shells_with_the_same_sign_of_a": "6 of 6", "same_strongest_shell": true, "mean_change_in_the_largest_principal_value_percent": 7}, "r²SCAN": {"overlap_of_the_atoms'_spins": 0.96, "shells_with_the_same_sign_of_a": "6 of 6", "same_strongest_shell": true, "mean_change_in_the_largest_principal_value_percent": 12}, "PBEsol": {"overlap_of_the_atoms'_spins": 0.84, "shells_with_the_same_sign_of_a": "6 of 6", "same_strongest_shell": true, "mean_change_in_the_largest_principal_value_percent": 13}}, "host_crystal": {"space_group": "F-43m", "primitive_cell_Å": ["2.7734 -2.7734 0.0000", "-2.7734 0.0000 -2.7734", "2.7734 2.7734 0.0000"], "supercell_matrix": [[3, 6, 3], [3, 0, 3], [3, 0, -3]], "nearest_image_Å": 16.6}, "run_times": ["a rough start in PBEsol or PBEsol+U, an HSE06 relaxation, and the couplings in HSE06 and then in the three other methods, and in PBEsol on a mesh, in VASP (215 atoms): 5,030 s on 32 vCPUs (AMD EPYC)."]}